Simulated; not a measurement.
{"formula": "Sr4AgF10", "space_group": "R-3m", "property": "band gap", "method": {"name": "HSE06, without phonons or spin–orbit coupling", "program": "dft", "known_error": "We have no test on such magnets, and in our tests on 44 magnetic insulators of 3d metals HSE06 missed the measured gap by 0.7 eV on average."}, "notes": ["The least direct gap is taken within one spin.", "Coordinates of k are in the reciprocal axes of the conventional cell.", "The remaining notes are on the crystal's structure and ground state.", "r²SCAN can choose the wrong magnetic order, or give one to a crystal that really has none."], "caution": "The crystal's structure or ground state is in some doubt; see the notes after the results.", "structure": {"cell": {"a": 4.109, "c": 47.955}, "sites": [["Ag", "3a", 0, 0, 0], ["Sr", "6c", 0, 0, 0.2014], ["Sr", "6c", 0, 0, 0.3954], ["F", "6c", 0, 0, 0.0443], ["F", "6c", 0, 0, 0.1492], ["F", "6c", 0, 0, 0.2538], ["F", "6c", 0, 0, 0.3462], ["F", "6c", 0, 0, 0.4481]], "relaxed_in": "r²SCAN", "starting_structure": "a calculated one from the Alexandria database"}, "values": {"band_gap_eV": 1.93, "gap_type": "indirect, but nearly direct", "valence_top_at": "zone-boundary point k = (0.5, 0, 0.5)", "conduction_bottom_at": "Γ", "least_direct_gap_eV": 1.94, "least_direct_gap_at": "Γ", "sizes_of_the_largest_moments_within_atomic_spheres_μB": {"Ag": 0.67}}, "ground_state": {"method": "r²SCAN", "program": "dft", "energy_above_hull_meV_per_atom": 47, "band_gap_eV": 0.15, "magnetic_order": "ferromagnetic", "kind_of_order_is_decided_in_this_method": false}, "notes_on_the_results": {"notes": ["Both edges belong to the minority spin.", "The remaining notes are on the crystal's structure and ground state.", "The magnetic order is undecided, since the lowest states are too close to rank with confidence."]}, "run_times": {"this_property": ["HSE06 single point with band energies, 2 runs (15 atoms, 49 k-points, spin-polarised): 43 s (bands at 4 k-points) and 49 s (bands at 3 k-points) on 16 vCPUs (AMD EPYC)."]}}